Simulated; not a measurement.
{"formula": "KNbO3", "space_group": "P4mm", "property": "band gap under pressure", "method": {"name": "r²SCAN, from cells of slightly less and more volume with the shape and atoms relaxed, at 0 K", "program": "dft", "known_error": "In our tests of r²SCAN on nine mostly stiff crystals without moments, the gap's dE/d ln V was on average 1.0 eV from the measured one and its dE/dP 7 meV per GPa, though a soft crystal's error per GPa can be many times that."}, "notes": ["The remaining notes are on the crystal's structure and ground state.", "The gap in r²SCAN is typically 20 to 30% too narrow, by our tests."], "caution": "Some of these results are doubtful; see the notes after them.", "structure": {"cell": {"a": 3.975, "c": 4.107}, "sites": [["K", "1a", 0, 0, 0], ["Nb", "1b", 0.5, 0.5, 0.4829], ["O", "1b", 0.5, 0.5, 0.0337], ["O", "2c", 0.5, 0, 0.5269]], "relaxed_in": "r²SCAN", "starting_structure": "a calculated one from the Materials Project"}, "values": {"gap_slope_with_pressure_meV_per_GPa": 6.6, "gap_slope_with_log_volume_eV": -0.79, "least_direct_gap_slope_with_log_volume_eV": null, "hydrostatic_bulk_modulus_GPa": 120}, "measured": ["The measured bulk modulus is 142 GPa, by x-ray diffraction, for the crystal whose published structure has space group Amm2 (quoted by Errandonea and Moya, arXiv:cond-mat/9707309, 1997).", "A bulk modulus that is fitted to volumes under pressure depends on how fast the fit lets it rise with pressure, and can be off by several per cent. At room temperature it also tends to lie below its value at 0 K.", "Measured on KNbO3 (orthorhombic, Amm2): bulk modulus 143 GPa (300 K, isothermal, Murnaghan fit up to 12 GPa, X-ray diffraction under pressure).", "Measured on KNbO3 (perovskite, Amm2): bulk modulus 138 GPa."], "ground_state": {"method": "r²SCAN", "program": "dft", "energy_above_hull_meV_per_atom": 0, "band_gap_eV": 2.0, "magnetic_order": "none"}, "notes_on_the_results": {"notes": ["With 2% less and more volume (steps of 0.02 in ln V), and the shape and atoms relaxed, the pressure changes by +2.72 and −2.07 GPa, which is a bulk modulus of 120 GPa. Each 1% of volume changes a by 0.14% and c by 0.73%.", "The r²SCAN gap changes by +16 meV when squeezed and by −16 meV when stretched, so dE/d ln V is −0.79 eV and dE/dP is 6.6 meV per GPa.", "The least direct gap changes by −1 meV when squeezed and by −8 meV when stretched. Those make no single slope. The squeezed side alone gives a dE/d ln V of 0.06 eV and the stretched side −0.38, and neither counts as a result.", "Its elastic constants didn't settle whether the structure is mechanically stable, and these results are for it with its symmetry kept.", "A slope of under 1 eV in the volume is within the method's error, so even its sign is unsure."]}, "run_times": {"this_property": ["r²SCAN relaxation in a fixed cell, 7 runs (5 atoms, 588 k-points): from 12 s (1 step) to 21 s (5 steps) on 4 vCPUs (Intel Xeon), summing to 2.0 min.", "r²SCAN single point with band energies, 3 runs (5 atoms, 128 k-points, bands at 56 k-points): 8 to 9 s each on 4 vCPUs (Intel Xeon), summing to 26 s.", "Together these used 9.7 vCPU-minutes."]}}